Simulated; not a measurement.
{"formula": "Pd3P2S8", "space_group": "P-3m1", "property": "one free layer's structure and bands, and the energy to peel it off the crystal", "method": {"name": "r²SCAN+rVV10, with HSE06 for the gap that is marked so", "program": "dft", "known_error": "In our tests its exfoliation energies lay within the wide scatter of measurements for three crystals and 35% under the one measurement for a fourth, the gaps of 11 monolayers were on average a fifth narrower than tunnelling spectra give on a substrate (which itself narrows them), and the ionisation energies of three dichalcogenides were within 0.15 eV of the usual values on a substrate, so that with the narrow gaps their affinities came out 0.4 to 0.6 eV too large, while wide-gap BN's ionisation energy was 1.5 eV too small. Those tests were all without HSE06."}, "notes": ["The layer's values leave out spin–orbit coupling.", "The layer was relaxed with about 14 Å of vacuum between its images, keeping its symmetry, and wasn't tested for distortions or unstable vibrations. Its cell is converged to about 0.3% by its stress, with any steps made between relaxations in fixed cells.", "The space group and the ground state are the bulk crystal's, as are the sizes of the errors in the later notes, though their warnings about the method hold for the layer too.", "The remaining notes are on the crystal's structure and ground state.", "The gap in r²SCAN+rVV10 is typically 20 to 30% too narrow, by our tests."], "caution": "Some of these results are doubtful; see the notes after them.", "structure": {"free_layer": {"layer_group_in_its_standard_setting": "p-3m1", "cell": {"a": 6.84, "b": 6.84, "gamma": 120.0}, "columns": ["element", "x", "y", "height_Å"], "atoms": [["Pd", 0.0, 0.5, 0.0], ["Pd", 0.5, 0.0, 0.0], ["Pd", 0.5, 0.5, 0.0], ["P", 0.3333, 0.6667, -2.443], ["P", 0.6667, 0.3333, 2.443], ["S", 0.3333, 0.6667, -4.335], ["S", 0.179, 0.358, -1.365], ["S", 0.179, 0.821, -1.365], ["S", 0.642, 0.821, -1.365], ["S", 0.358, 0.179, 1.365], ["S", 0.821, 0.179, 1.365], ["S", 0.821, 0.642, 1.365], ["S", 0.6667, 0.3333, 4.335]], "relaxed_in": "r²SCAN+rVV10"}, "bulk_crystal": {"cell": {"a": 6.882, "c": 7.242}, "sites": [["Pd", "3e", 0.5, 0, 0], ["P", "2d", "1/3", "2/3", 0.3333], ["S", "2d", "1/3", "2/3", 0.5972], ["S", "6i", 0.1794, 0.8206, 0.1872]], "relaxed_in": "r²SCAN+rVV10", "starting_structure": "a measured one from the Crystallography Open Database"}}, "values": {"exfoliation_energy_meV_per_Å2": 23.6, "exfoliation_energy_meV_per_atom": 75, "layer_band_gap_eV": 2.12, "layer_gap_is_direct": true, "layer_valence_top_at": "M", "layer_conduction_bottom_at": "M", "layer_band_gap_hse06_eV": 3.0, "layer_ionisation_energy_eV": 6.76, "layer_electron_affinity_eV": 4.64, "layer_magnetic_order": "none", "layer_thickness_between_outermost_nuclei_Å": 8.67, "layer_strain_when_freed_percent": -0.6, "layer_spacing_in_the_crystal_Å": 7.24, "shortest_contact_between_layers_Å": 3.53}, "ground_state": {"method": "r²SCAN+rVV10", "program": "dft", "energy_above_hull_meV_per_atom": 0, "magnetic_order": "none"}, "notes_on_the_results": {"notes": ["Where the edges lie is less sure than the gap, since other valleys may come close.", "In HSE06, by the DFT code, at the same positions and without spin–orbit coupling, the layer's gap is 3.00 eV, direct or nearly so. The crystal's gap in HSE06 is 2.60 eV.", "The shortest contact between the crystal's layers is Pd–S, which may be partly a chemical bond, unlike those in the van der Waals crystals of our tests."]}, "run_times": {"this_property": ["r²SCAN+rVV10 single point, 3 runs (13 atoms): from 9 s (4×4×4 k-mesh) to 39 s (16 k-points, cell with vacuum) on 4 vCPUs, summing to 77 s.", "r²SCAN+rVV10 single point (13 atoms, 4×4×4 k-mesh): 12 s on 16 vCPUs (AMD EPYC).", "r²SCAN+rVV10 relaxation in a fixed cell, 3 runs (13 atoms, 16 k-points, cell with vacuum, 5 steps): 23 to 26 s each on 16 vCPUs (AMD EPYC), summing to 74 s.", "r²SCAN+rVV10 single point with band energies, 2 runs (13 atoms, 16 k-points, cell with vacuum): 9 s (bands at 14 k-points) and 14 s (bands at 32 k-points) on 16 vCPUs (AMD EPYC).", "HSE06 single point with band energies (13 atoms, 16 k-points, bands at 4 k-points, cell with vacuum): 3.9 min on 32 vCPUs (Intel Xeon).", "HSE06 single point with band energies (13 atoms, 48 k-points, bands at 1 k-point): 47 s on 16 vCPUs (AMD EPYC).", "Together these used 2.8 vCPU-hours."]}}